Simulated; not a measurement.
{"title": "Co-reactant's ligand exchange, on β-Si₃N₄(0001) with 6.0 NH₂ and 6.0 NH per nm²: first SiH₂Cl₂ binds at N–H and loses Cl as HCl; and in this step NH₃ replaces the grafted group's Cl with NH₂, releasing HCl", "sort": "co-reactant's ligand exchange", "process": "Steps of this sort occur in a co-reactant's half-cycle of atomic layer deposition. These molecules and this surface are one of many combinations that were calculated for comparison, and need not be a working process.", "equation": "N–SiH₂Cl* + NH₃ → N–SiH₂(NH₂)* + HCl", "notation": "A star marks what is bound to the surface. The atoms before a grafted atom count the surface's hydrogens that its ligands have taken, and it may be bonded to more.", "surface": "β-Si₃N₄(0001) with 6.0 NH₂ and 6.0 NH per nm², carrying the product of N–H* + SiH₂Cl₂ → N–SiH₂Cl* + HCl. Its Si atom is bonded to one NH of the face's own", "molecules": ["SiH₂Cl₂, dichlorosilane (DCS)", "NH₃, ammonia", "HCl, hydrogen chloride"], "series": [{"series": "on several surfaces: first SiH₂Cl₂ binds at X–H and loses Cl as HCl; and in this step NH₃ replaces the grafted group's Cl with NH₂, releasing HCl", "what_changes": "the surface", "here": "β-Si₃N₄(0001) with 6.0 NH₂ and 6.0 NH per nm²"}, {"series": "on β-Si₃N₄(0001) with 6.0 NH₂ and 6.0 NH per nm²: first SiH₂L₂ binds at N–H and loses L as HL; and in this step NH₃ replaces the grafted group's L with NH₂, releasing HL", "what_changes": "the ligand L", "here": "Cl"}, {"series": "on β-Si₃N₄(0001) with 6.0 NH₂ and 6.0 NH per nm²: first a precursor of Si binds at N–H and loses Cl as HCl; and in this step NH₃ replaces the grafted group's Cl with NH₂, releasing HCl", "what_changes": "the rest of the precursor", "here": "SiH₂Cl₂"}, {"series": "on β-Si₃N₄(0001) with 6.0 NH₂ and 6.0 NH per nm²: first SiH₂Cl₂ binds at N–H and loses Cl as HCl; and in this step HY replaces the grafted group's Cl with Y, releasing HCl", "what_changes": "the molecule HY", "here": "NH₃"}, {"series": "on β-Si₃N₄(0001) with 6.0 NH₂ and 6.0 NH per nm²: first SiH₂Cl₂ binds at N–H and loses Cl as HCl; and in this step NH₃ replaces the grafted group's Cl with NH₂, releasing HCl, with or without a helper, whose own adsorption counts in energies from the gas", "what_changes": "the helping molecule", "here": "none"}], "method": {"slab": "The slab was cut from the bulk crystal, with five atomic planes. Its lowest layers are held at the bulk's places, and their cut bonds are capped with H. Its top was annealed with the learned potential PET-MAD-S 1.6, and r²SCAN+rVV10 then chose among several forms. The cell has r²SCAN+rVV10's own lattice constants. The crystal's own narrow channels run straight through the slab, to its held back. For this record DFT relaxed all but the 60 held atoms of the slab's 162 (Si₄₆N₆₉H₄₆Cl), in a periodic cell of 13.16 by 13.16 Å at 120° (1.50 nm²) that is 27.5 Å high.", "dft": "Plane-wave PAW DFT in our DFT code, with a cutoff of 510 eV (around which the plane waves fade out), the Γ point alone, Gaussian smearing of 0.01 eV and a dipole correction. Each gas is one molecule in a box, at the same cutoff. Structures were converged on r²SCAN+rVV10's own forces, to 0.03 eV/Å unless a doubt says otherwise, by our optimiser, in which a learned potential only chooses the next point. Each energy is then a single point with a search for lower electronic states, magnetic ones included. The values in HSE06-D3(BJ), rev-vdW-DF2, RPBE and ωB97M-V are such single points on r²SCAN+rVV10's structures, and not those methods' own minima or saddles. RPBE has no dispersion term, so can put a state that dispersion binds, as it does a large adsorbed molecule, far too high.", "search": "Paths were searched with the potential PET-MAD (PET-MAD-S 1.6, learned from r²SCAN without spin), with D3(BJ) added. From 4 choices of reacting atoms it relaxed 223 poses with the bonds half made, tried to climb from 40 of them to saddles, and drove the bonds from 20 other starts, and found 16 paths, repeats included. The choices were of these sorts: at the grafted Si, with the molecule's hydrogen going straight to the Cl; at the grafted Si, with the proton brought to an NH bonded to two Si; at the grafted Si, with the proton brought to an NH₂ bonded to one Si. A second learned potential made 157 further searches for saddles and relaxed 200 poses of the adsorbed gas. The path that is given began as the second potential's proposal. 9 of the lowest paths were then tried in DFT. The record gives one that runs downhill from the gas if there is one, and otherwise the lowest, preferring those without side reactions. Each saddle has a negative curvature in DFT, and was followed down on both sides. A lower path, or another reaction altogether, may exist. Any barrier between the gas and the path's start wasn't searched for in DFT.", "clusters": "A value “on a cluster” is the slab's in ωB97M-V, plus the named method's less ωB97M-V's on H12ClN3Si2, which is cut from each structure around the reacting atoms, with H on its 4 cut bonds. A gas is its own cluster. Those runs are our DFT code's, all-electron and scalar-relativistic, with the functionals in x2c-TZVPPall with added diffuse functions, and with no counterpoise correction. CCSD(T) is on restricted Hartree–Fock orbitals, with a frozen core and frozen natural orbitals, in x2c-TZVPPall, and MP2 adds the step to x2c-QZVPPall with diffuse functions, without extrapolating. Whatever the cluster leaves out, such as most of a molecule's binding by dispersion, stays the hybrid's. As a test of the cut, the change from r²SCAN+rVV10 to ωB97M-V in the barrier differs by 0.01 eV between cluster and slab, or 3% of that value.", "zero_point_terms": "They are harmonic, from the vibrations of 14 atoms at and around the reacting bonds, with all the others held. Each is for r²SCAN+rVV10's own states, and needn't suit a method whose value is between others.", "warnings": "The optimiser's points go through the program's interface for dynamics, which can warn of a trajectory's energy whenever the search jumps to an unrelated structure. A real change of electronic state at a given structure shows against its single point, and is then listed as a doubt."}, "known_errors": ["This sort of step missed our check against measurements. Against 4 measured apparent activation energies, of silanes with silica's OH and of water with Al–CH₃, with zero-point terms added, r²SCAN+rVV10 was off by 0.27 eV on average (31% of their mean size), and too low in 2. On the same structures the error was 0.26 eV (30%) in HSE06-D3(BJ), 0.28 eV (33%) in rev-vdW-DF2, 0.48 eV (56%) in RPBE. Of 5 differences over 0.3 eV between those cases, r²SCAN+rVV10 had the right sign in 3, and was off by 0.45 eV (55%) on average. One reference was measured in supercritical CO₂, and one is our slope through two measured rates. No barrier of a metal precursor, or on a nitride, was checked. As a rough test of energies, one molecule's ligand exchanges in r²SCAN+rVV10 released this share of a whole cycle's measured heat, which includes the film's condensation: 72% for Al₂O₃.", "In 97 random steps of this kind, searched with one potential, a second search with twice the tries found a path more than 0.1 eV lower, or one with no barrier, in 16, where barriers averaged 0.9 eV. Three slower ones hadn't ended, and neither search can find a mechanism that wasn't among its routes.", "On our structures, mostly of non-metals, VASP's single points repeated 133 of r²SCAN+rVV10's barriers to 0.008 eV on average (1% of their mean size), and 159 reaction energies to 0.012 eV (1%). A finer k-mesh moved such values by under 0.01 eV on average (under 1%), and by 0.17 eV at most.", "Energies are electronic ones, extrapolated to no smearing, with no zero-point, thermal or entropy terms and no spin–orbit coupling. They hold for this slab and coverage, and the slab's size wasn't varied for this case."], "reacting_bonds": {"site_and_mechanism": "at the grafted Si, with the proton brought to an NH₂ bonded to one Si (as the search began, since a pair that it drew together doesn't meet on the path)", "bonds_to_form": ["Si159–N163"], "bonds_to_break": ["N163–H164", "Si159–Cl162"], "pairs_that_the_search_drew_together": ["H164–Cl162", "H164–N142"]}, "outcome": "Three saddles were found on the path. The path's largest rise is from the path's start to the products apart.", "values": [{"quantity": "barrier"}, {"quantity": "saddle's energy from the gas"}, {"quantity": "reverse barrier, out of an earlier well"}, {"quantity": "largest rise", "definition": "Each method's own largest rise from one state to a later one, between the reactants and the products, among the states that it calculated. In r²SCAN+rVV10 it's from the path's start to the products apart.", "eV": {"r²SCAN+rVV10": 0.92, "CCSD(T) on a cluster": 0.84, "HSE06-D3(BJ)": 0.95, "rev-vdW-DF2": 0.88, "RPBE": 0.73, "ωB97M-V": 0.88}, "agreement": "The slab's 4 methods with dispersion span 0.07 eV, or 8% of r²SCAN+rVV10's value.", "zero_point_term_to_add_eV": {"r²SCAN+rVV10": -0.15}}, {"quantity": "adsorption energy", "definition": "The energy of the path's start less that of the reactants apart. It's negative where the gas binds, before it reacts. Only places near the reacting sites were searched.", "eV": {"r²SCAN+rVV10": -0.32, "CCSD(T) on a cluster": -0.28, "HSE06-D3(BJ)": -0.32, "rev-vdW-DF2": -0.29, "RPBE": -0.01, "ωB97M-V": -0.3}, "agreement": "The slab's 4 methods with dispersion agree on the sign, and span 0.03 eV, or 9% of r²SCAN+rVV10's value.", "zero_point_term_to_add_eV": {"r²SCAN+rVV10": 0.07}}, {"quantity": "reaction energy", "definition": "The energy of the products apart less that of the reactants apart. It's negative where the step releases energy. The surface after was relaxed from this path's end, and may not be in its lowest form.", "eV": {"r²SCAN+rVV10": 0.61, "CCSD(T) on a cluster": 0.56, "rev-vdW-DF2": 0.59, "RPBE": 0.64, "ωB97M-V": 0.58}, "zero_point_term_to_add_eV": {"r²SCAN+rVV10": -0.07}}, {"quantity": "reaction energy before anything leaves", "definition": "The energy of the path's end less that of the reactants apart. At the path's end the acid is a salt, with its proton on N142, 4.6 Å from the halide.", "eV": {"r²SCAN+rVV10": -0.02, "CCSD(T) on a cluster": 0.15, "HSE06-D3(BJ)": -0.01, "rev-vdW-DF2": 0.05, "RPBE": 0.62, "ωB97M-V": 0.07}, "agreement": "The slab's 4 methods with dispersion lie on both sides of zero, and span 0.09 eV.", "zero_point_term_to_add_eV": {"r²SCAN+rVV10": 0.13}}, {"quantity": "desorption energy of what leaves", "definition": "The energy of the products apart less that of the path's end. It includes the surface's relaxation afterwards, and no barrier to it was searched for. At the path's end the acid is a salt, with its proton on N142, 4.6 Å from the halide.", "eV": {"CCSD(T) on a cluster": 0.41, "HSE06-D3(BJ)": 0.64, "rev-vdW-DF2": 0.53, "RPBE": 0.02, "ωB97M-V": 0.51}, "zero_point_term_to_add_eV": {"r²SCAN+rVV10": -0.2}}], "notes": ["A separate search over sites and conformers found no product of this equation alone that lies more than 0.05 eV below this path's."], "states": {"about": "All of these are r²SCAN+rVV10's, unless a key names another method. An atom's number is its place in the cell, and a bonded neighbour is any atom within about 1.3 times the sum of the covalent radii, which at a saddle can be a mere contact. Energies count from the surface before the step, with any arriving gas far away. An imaginary wavenumber is from DFT's curvature along a direction that the optimiser's model gave, so its size is a lower limit. Stiff vibrations are the harmonic ones above 1300 cm⁻¹, of the atoms around the reacting bonds alone. A slab's gap and edges are those of the whole thin slab at its k-points, surface states and underside included, so they aren't the material's own. Where a molecule has no bound empty level, its LUMO is a state of its box. The dipole is the whole cell's, and is positive where its positive end is on top.", "in_order": [{"state": "the surface before the step", "is": "a minimum", "lengths_Å": {"Si159–Cl162": 2.09}, "stiff_vibrations_per_cm": [1537, 2237, 2239, 3297, 3531, 3632], "bonded_neighbours_Å": {"N142": "H148 1.01, H146 1.01, Si89 1.72", "Si159": "H161 1.48, H160 1.48, N134 1.68, Cl162 2.09", "Cl162": "Si159 2.09"}, "bader_charges_e": {"N142": -1.58, "Si159": 2.97, "Cl162": -0.81}, "gap_eV": {"r²SCAN+rVV10": 3.99, "HSE06-D3(BJ)": 4.49}, "band_edges_from_the_vacuum_eV": {"r²SCAN+rVV10": {"highest_filled": -4.71, "lowest_empty": -0.71}, "HSE06-D3(BJ)": {"highest_filled": -5.3, "lowest_empty": -0.81}}, "dipole_e_Å": 0.38}, {"state": "the arriving gas", "is": "a molecule of NH₃", "lengths_Å": {"N163–H164": 1.01}, "stiff_vibrations_per_cm": [1669, 1671, 3472, 3592, 3593], "bonded_neighbours_Å": {"N163": "H165 1.01, H164 1.01, H166 1.01", "H164": "N163 1.01"}, "bader_charges_e": {"N163": -1.05, "H164": 0.35}, "homo_lumo_gap_eV": {"r²SCAN+rVV10": 6.23, "HSE06-D3(BJ)": 6.76}}, {"state": "the path's start", "is": "a minimum", "energy_eV": -0.32, "lengths_Å": {"Si159–N163": 4.01, "N163–H164": 1.01, "Si159–Cl162": 2.1, "H164–Cl162": 4.68, "H164–N142": 3.57}, "bonded_neighbours_Å": {"N142": "H148 1.01, H146 1.02, Si89 1.70", "Si159": "H160 1.47, H161 1.48, N134 1.69, Cl162 2.10", "Cl162": "Si159 2.10", "N163": "H164 1.01, H166 1.01, H165 1.02", "H164": "N163 1.01"}, "bader_charges_e": {"N142": -1.66, "Si159": 2.96, "Cl162": -0.81, "N163": -1.1, "H164": 0.35, "sum over the atoms from the gas": 0.0}, "gap_eV": {"r²SCAN+rVV10": 3.95, "HSE06-D3(BJ)": 4.44}, "dipole_e_Å": 0.43}, {"state": "saddle 1", "is": "a saddle", "energy_eV": 0.18, "lengths_Å": {"Si159–N163": 2.59, "N163–H164": 1.01, "Si159–Cl162": 2.11, "H164–Cl162": 3.76, "H164–N142": 3.07}, "angles_deg": {"H164–N163–Si159": 102, "Cl162–Si159–N163": 80}, "imaginary_wavenumber_per_cm": 87, "bonded_neighbours_Å": {"N142": "H146 1.01, H148 1.01, Si89 1.72", "Si159": "H160 1.48, H161 1.50, N134 1.70, Cl162 2.11", "Cl162": "Si159 2.11", "N163": "H164 1.01, H166 1.01, H165 1.02", "H164": "N163 1.01"}, "bader_charges_e": {"N142": -1.57, "Si159": 2.97, "Cl162": -0.81, "N163": -1.12, "H164": 0.34}, "gap_eV": {"r²SCAN+rVV10": 3.98, "HSE06-D3(BJ)": 4.51}, "dipole_e_Å": 0.3}, {"state": "intermediate 1", "is": "a minimum", "energy_eV": -0.05, "lengths_Å": {"Si159–N163": 2.05, "N163–H164": 1.03, "Si159–Cl162": 2.17, "H164–Cl162": 3.8, "H164–N142": 2.09}}, {"state": "saddle 2", "is": "a saddle", "energy_eV": 0.09, "lengths_Å": {"Si159–N163": 1.92, "N163–H164": 1.04, "Si159–Cl162": 2.4, "H164–Cl162": 3.79, "H164–N142": 1.9}, "angles_deg": {"H164–N163–Si159": 111, "Cl162–Si159–N163": 80}, "imaginary_wavenumber_per_cm": 142, "bonded_neighbours_Å": {"N142": "H146 1.01, H148 1.02, Si89 1.74", "Si159": "H161 1.49, H160 1.52, N134 1.72, N163 1.92, Cl162 2.40", "Cl162": "Si159 2.40", "N163": "H166 1.02, H165 1.03, H164 1.04, Si159 1.92", "H164": "N163 1.04"}, "bader_charges_e": {"N142": -1.54, "Si159": 2.98, "Cl162": -0.79, "N163": -1.34, "H164": 0.47}, "gap_eV": {"r²SCAN+rVV10": 4.04, "HSE06-D3(BJ)": 4.59}, "dipole_e_Å": 0.18}, {"state": "intermediate 2", "is": "a minimum", "energy_eV": -0.14, "lengths_Å": {"Si159–N163": 1.82, "N163–H164": 1.05, "Si159–Cl162": 3.45, "H164–Cl162": 3.7, "H164–N142": 1.95}, "bonded_neighbours_Å": {"N142": "H146 1.01, H148 1.02, Si89 1.75", "Si159": "H161 1.48, H160 1.49, N134 1.68, N163 1.82", "Cl162": "none", "N163": "H166 1.02, H164 1.05, H165 1.07, Si159 1.82", "H164": "N163 1.05"}, "bader_charges_e": {"N142": -1.54, "Si159": 3.01, "Cl162": -0.79, "N163": -1.46, "H164": 0.49}, "gap_eV": {"r²SCAN+rVV10": 4.04, "HSE06-D3(BJ)": 4.56}, "dipole_e_Å": 0.23}, {"state": "saddle 3", "is": "a saddle", "energy_eV": 0.05, "lengths_Å": {"Si159–N163": 1.79, "N163–H164": 1.34, "Si159–Cl162": 3.23, "H164–Cl162": 4.25, "H164–N142": 1.28}, "angles_deg": {"H164–N163–Si159": 115, "Cl162–Si159–N163": 72}, "imaginary_wavenumber_per_cm": 854, "bonded_neighbours_Å": {"N142": "H146 1.02, H148 1.02, H164 1.28, Si89 1.80", "Si159": "H161 1.47, H160 1.50, N134 1.70, N163 1.79", "Cl162": "none", "N163": "H166 1.02, H165 1.03, H164 1.34, Si159 1.79", "H164": "N142 1.28, N163 1.34"}, "bader_charges_e": {"N142": -1.47, "Si159": 3.02, "Cl162": -0.81, "N163": -1.5, "H164": 0.52}, "gap_eV": {"r²SCAN+rVV10": 4.11, "HSE06-D3(BJ)": 4.66}, "dipole_e_Å": 0.03}, {"state": "the path's end", "is": "a minimum", "energy_eV": -0.02, "lengths_Å": {"Si159–N163": 1.75, "N163–H164": 1.75, "Si159–Cl162": 3.31, "H164–Cl162": 4.58, "H164–N142": 1.08}, "bonded_neighbours_Å": {"N142": "H146 1.02, H148 1.02, H164 1.08, Si89 1.84", "Si159": "H161 1.48, H160 1.50, N134 1.72, N163 1.75", "Cl162": "none", "N163": "H166 1.02, H165 1.03, Si159 1.75", "H164": "N142 1.08"}, "bader_charges_e": {"N142": -1.42, "Si159": 3.02, "Cl162": -0.81, "N163": -1.55, "H164": 0.51}, "gap_eV": {"r²SCAN+rVV10": 4.19, "HSE06-D3(BJ)": 4.77}, "dipole_e_Å": -0.14}, {"state": "the surface after the step", "is": "a minimum", "lengths_Å": {"Si159–N163": 1.73}, "bonded_neighbours_Å": {"N142": "H148 1.01, H146 1.01, Si89 1.73", "Si159": "H160 1.49, H161 1.49, N134 1.70, N163 1.73", "N163": "H166 1.01, H165 1.01, Si159 1.73"}, "bader_charges_e": {"N142": -1.57, "Si159": 3.03, "N163": -1.54}, "gap_eV": {"r²SCAN+rVV10": 3.78, "HSE06-D3(BJ)": 4.24}, "band_edges_from_the_vacuum_eV": {"r²SCAN+rVV10": {"highest_filled": -4.3, "lowest_empty": -0.52}, "HSE06-D3(BJ)": {"highest_filled": -4.88, "lowest_empty": -0.64}}, "dipole_e_Å": 0.72}, {"state": "the leaving gas", "is": "a molecule of HCl", "lengths_Å": {"H164–Cl162": 1.28}, "stiff_vibrations_per_cm": [2970], "bonded_neighbours_Å": {"Cl162": "H164 1.28", "H164": "Cl162 1.28"}, "bader_charges_e": {"Cl162": -0.29, "H164": 0.29}, "homo_lumo_gap_eV": {"r²SCAN+rVV10": 7.77, "HSE06-D3(BJ)": 8.29}}]}, "structures": {"about": "Positions in Å of the reacting groups and the atoms that hold them, with the vacuum along +z. The slab is periodic in its plane, so two bonded atoms may be printed a cell apart. The minima and saddles are r²SCAN+rVV10's.", "the path's start": "Si89 10.48 0.24 13.05; N134 8.56 -2.49 14.41; N142 10.94 1.11 14.44; H146 10.35 1.17 15.27; H148 11.90 1.37 14.60; Si159 8.74 -2.03 16.02; H160 9.73 -0.96 16.22; H161 9.04 -3.22 16.85; Cl162 6.96 -1.25 16.84; N163 9.03 1.90 16.74; H164 9.25 2.84 17.07; H165 8.25 1.98 16.09; H166 8.69 1.38 17.54", "saddle 1": "Si89 10.47 0.23 13.02; N134 8.53 -2.56 14.40; N142 10.91 1.14 14.41; H146 10.42 0.91 15.27; H148 11.88 1.36 14.57; Si159 8.58 -2.81 16.08; H160 9.70 -2.32 16.92; H161 8.76 -4.30 16.14; Cl162 6.74 -2.71 17.11; N163 8.41 -0.25 16.45; H164 9.34 -0.02 16.78; H165 8.10 0.48 15.81; H166 7.80 -0.21 17.26", "the path's end": "Si89 10.40 0.21 12.91; N134 8.68 -2.46 14.41; N142 10.91 1.04 14.47; H146 10.53 1.99 14.47; H148 11.92 1.11 14.56; Si159 9.24 -2.15 16.00; H160 10.66 -2.60 16.12; H161 8.47 -2.93 17.00; Cl162 6.18 -0.91 16.31; N163 9.39 -0.43 16.33; H164 10.41 0.50 15.25; H165 8.45 -0.02 16.35; H166 9.79 -0.28 17.25"}, "run_times": ["search for the lowest product with the learned potential PET-MAD and D3(BJ), 2 runs (164 to 166 atoms): 681 to 816 s each on 16 vCPUs (AMD EPYC, Intel Xeon).", "first guesses at the step's saddles with the learned potential PET-MAD and D3(BJ), 2 runs (164 to 166 atoms): 434 to 681 s each on 16 vCPUs (AMD EPYC, Intel Xeon).", "relaxations with a learned potential, and not DFT, 3 runs (162 to 166 atoms): 42 to 47 s each on one shared H100.", "checks of the proposed structures with the learned potential PET-MAD and D3(BJ), 3 runs (164 to 166 atoms): 33 to 197 s each on 8 vCPUs (AMD EPYC, Intel Xeon).", "r²SCAN+rVV10 relaxation in our DFT code, with the learned potential PET-MAD choosing the steps, 15 runs (159 to 166 atoms): 31 to 186 s each on 16 vCPUs (AMD EPYC, Intel Xeon).", "r²SCAN+rVV10 single point in our DFT code, with a search for lower electronic states, 22 runs (159 to 166 atoms): 38 to 103 s each on 16 vCPUs (AMD EPYC, Intel Xeon).", "r²SCAN+rVV10 relaxation of a molecule in our DFT code, with the learned potential PET-MAD choosing the steps, 3 runs (2 to 5 atoms): 14 to 29 s each on 8 vCPUs (AMD EPYC, Intel Xeon).", "r²SCAN+rVV10 single point of a molecule in our DFT code, with a search for lower electronic states, 3 runs (2 to 5 atoms): 14 to 31 s each on 8 vCPUs (AMD EPYC, Intel Xeon).", "search for the step's paths with the learned potential PET-MAD and D3(BJ) (166 atoms): 16,409 s on 16 vCPUs (AMD EPYC).", "searches for saddles and their ends with a learned potential, and not DFT, 3 runs (166 atoms): 22 to 377 s each on one shared H100.", "turning groups about their bonds, with no energies: 4 s on 4 vCPUs (AMD EPYC).", "r²SCAN+rVV10 search for saddles and their ends in our DFT code, with the learned potential PET-MAD choosing the steps (166 atoms): 3,261 s on 16 vCPUs (AMD EPYC).", "rev-vdW-DF2 single point of a molecule in our DFT code, with a search for lower electronic states, 2 runs (2 to 4 atoms): 11 to 16 s each on 8 vCPUs (AMD EPYC, Intel Xeon).", "RPBE single point of a molecule in our DFT code, with a search for lower electronic states, 2 runs (2 to 4 atoms): 7 to 8 s each on 8 vCPUs (AMD EPYC, Intel Xeon).", "HSE06-D3(BJ) single point of a molecule in our DFT code, with a search for lower electronic states, 2 runs (2 to 4 atoms): 15 to 17 s each on 8 vCPUs (AMD EPYC, Intel Xeon).", "ωB97M-V single point of a molecule in our DFT code, with a search for lower electronic states, 2 runs (2 to 4 atoms): 38 to 49 s each on 8 vCPUs (AMD EPYC, Intel Xeon).", "rev-vdW-DF2 single point in our DFT code, with a search for lower electronic states, 2 runs (162 to 166 atoms): 54 to 65 s each on 16 vCPUs (AMD EPYC).", "RPBE single point in our DFT code, with a search for lower electronic states, 2 runs (162 to 166 atoms): 37 to 38 s each on 16 vCPUs (AMD EPYC).", "HSE06-D3(BJ) single point in our DFT code, with a search for lower electronic states, 2 runs (162 to 166 atoms): 13 to 19 s each on one H200.", "ωB97M-V single point in our DFT code, with a search for lower electronic states, 2 runs (162 to 166 atoms): 25 to 27 s each on one H200.", "rev-vdW-DF2 single points on 6 structures in our DFT code, with a search for lower electronic states (166 atoms): 354 s on 16 vCPUs (AMD EPYC).", "RPBE single points on 6 structures in our DFT code, with a search for lower electronic states (166 atoms): 384 s on 16 vCPUs (Intel Xeon).", "HSE06-D3(BJ) single points on 6 structures in our DFT code, with a search for lower electronic states (166 atoms): 88 s on one H200.", "ωB97M-V single points on 6 structures in our DFT code, with a search for lower electronic states (166 atoms): 148 s on one H200.", "r²SCAN+rVV10 force constants by finite differences in our DFT code, 8 runs (162 to 166 atoms): 622 to 1,231 s each on 16 vCPUs (AMD EPYC, Intel Xeon).", "r²SCAN+rVV10 force constants by finite differences in our DFT code, 2 runs (2 to 4 atoms): 39 to 47 s each on 8 vCPUs (AMD EPYC, Intel Xeon).", "single points of a molecule or a capped cluster in HSE06-D3(BJ), ωB97M-V, r²SCAN+rVV10, in a triple-zeta basis, in our DFT code, 10 runs (2 to 18 atoms): 4 to 19 s each on 8 vCPUs (AMD EPYC, Intel Xeon).", "CCSD(T) of a molecule or a capped cluster in a triple-zeta basis, with MP2 in a quadruple-zeta one, in our DFT code, 4 runs (2 to 16 atoms): 5 to 63 s each on 8 vCPUs (AMD EPYC, Intel Xeon).", "CCSD(T) of a molecule or a capped cluster in a triple-zeta basis, with MP2 in a quadruple-zeta one, in our DFT code, 6 runs (18 atoms): 45 to 55 s each on 16 vCPUs (AMD EPYC)."]}